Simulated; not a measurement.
{"formula": "YGa2Bi", "space_group": "P4/mmm", "property": "electric field gradients and quadrupole couplings", "method": {"name": "r²SCAN", "program": "dft", "known_error": "In our tests on 74 crystals, 83 quadrupole couplings of various elements lay typically 10% from the measured ones, and within 25% four times in five, though small ones can be far off."}, "notes": ["The gradients are for atoms at rest. Vzz is the tensor's principal value of largest size. A coupling is the size of eQVzz/h, for the isotope's tabulated quadrupole moment Q (Stone, IAEA, INDC(NDS)-0833, 2021, and for Bi arXiv:2503.19488). The gradients are calculated with harder PAW data than usual, which can change the gradients at elements other than Bi by about a tenth.", "Spin–orbit coupling is left out, which can move the gradients at and beside Bi. In our tests it moved some heavy elements' by next to nothing, and Bi's in Bi₂Se₃ by over half."], "caution": "Some of these results are doubtful; see the notes after them.", "values": {"sites": {"Y": {"Vzz_1e21_V_per_m2": -2.87, "asymmetry": 0.0}, "Ga": {"Vzz_1e21_V_per_m2": 7.05, "asymmetry": 0.82, "isotope": "69Ga", "quadrupole_coupling_size_MHz": 29.2, "highest_NQR_line_MHz": 16.1}, "Bi": {"Vzz_1e21_V_per_m2": 31.3, "asymmetry": 0.0, "Vzz_axis": "along c", "isotope": "209Bi", "quadrupole_coupling_size_MHz": 319, "highest_NQR_line_MHz": 53.2}}}, "structure": {"cell": {"a": 4.598, "c": 4.37}, "sites": [["Y", "1a", 0, 0, 0], ["Ga", "2e", 0, 0.5, 0.5], ["Bi", "1c", 0.5, 0.5, 0]], "relaxed_in": "r²SCAN", "starting_structure": "a calculated one from the Alexandria database"}, "ground_state": {"method": "r²SCAN", "program": "dft", "energy_above_hull_meV_per_atom": 166, "magnetic_order": "none"}, "notes_on_the_results": {"notes": ["By Löwdin's projections, Bi's p orbital along the axis of Vzz holds 0.95 electrons, and the two across it 1.09 each on average. These counts move charge from anions to cations, so they compare only between sites with like neighbours, and to about 0.03 electron. In our tests an imbalance of under 0.2 electron followed the gradient poorly.", "At Y and Ga, a coarser mesh of k-points may change the gradient by up to a quarter, or by 0.04 × 10²¹ V/m² where it is small.", "Where the asymmetry is near 1, Vzz's sign and axis say little."]}, "run_times": {"this_property": ["r²SCAN single point with electric field gradients (4 atoms, 10,404 k-points, 800 eV cutoff): 32 s on 16 vCPUs (AMD EPYC).", "r²SCAN single point with electric field gradients (4 atoms, 4,312 k-points, 800 eV cutoff): 39 s on 4 vCPUs (AMD EPYC).", "r²SCAN single point (4 atoms, 2,200 k-points): 27 s on 4 vCPUs (Intel Xeon).", "Together these used 13 vCPU-minutes."]}}